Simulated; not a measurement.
{"formula": "Cu2MgSiS4", "space_group": "I-42m", "property": "lattice thermal conductivity", "of": {"temperature_K": 300}, "method": {"name": "the phonons' Boltzmann equation with three-phonon, four-phonon and isotope scattering, and wave-like tunnelling between branches, on forces from r²SCAN", "program": "The DFT code, phono3py 4.13 and FourPhonon 1.3, with our own scripts for the force constants", "known_error": "In our test of r²SCAN near 300 K on 44 crystals that are bonded in three dimensions, it lay typically 13% above single crystals' measured values and 50% above polycrystals', and one in ten was off by a factor of 2."}, "notes": ["The crystal is taken as perfectly ordered, and any mixing of its elements on one kind of site, as in a solid solution, would usually lower the conductivity, and greatly if their masses differ widely.", "The conductivity is a mean over directions, for the perfect lattice as it is at 0 K, whether or not that survives to this temperature.", "The force constants were fitted to the forces in 140 randomly displaced supercells, with Born charges found by perturbation theory with r²SCAN.", "The strongest bonds set the cubic forces' share, which says little of a loosely held atom.", "The carriers' medians are weighted by the heat that each mode carries, and that of the free path needn't be the product of the other two. These medians follow whichever modes still carry the heat, so more scattering can raise them.", "Branches are counted from the lowest at each wavevector.", "The phonons' mesh has 1,210 wavevectors, and a listed mode's share of the heat is that of all its equivalent wavevectors together. The modes nearest Γ also stand for the longer waves that the mesh misses, so their shares, and those of the lowest frequencies, depend on the mesh.", "Tunnelling between branches is in the conductivity, and is left out of the shares of the heat and of the medians.", "The grains' walls are taken to scatter every phonon. The values by axis within one grain have the bulk crystal's tunnelling.", "Wavevectors q are in the reciprocal axes of the conventional cell.", "The remaining notes are on the crystal's structure and ground state.", "r²SCAN puts Cu's and Ag's filled d levels too high, so such a compound's gap is typically 0.6 to 1.1 eV too narrow, and can close."], "structure": {"cell": {"a": 5.391, "c": 10.228}, "sites": [["Cu", "4d", 0, 0.5, 0.25], ["Mg", "2a", 0, 0, 0], ["Si", "2b", 0, 0, 0.5], ["S", "8i", 0.2249, 0.2249, 0.3742]], "relaxed_in": "r²SCAN", "starting_structure": "a calculated one from the Open Quantum Materials Database"}, "values": {"conductivity_W_per_m_K": 5.9, "conductivity_by_axis_W_per_m_K": {"a": 6.4, "b": 6.4, "c": 4.8}, "isotopically_pure_conductivity_W_per_m_K": 5.9, "conductivity_in_100_nm_grains_W_per_m_K": 2.9, "conductivity_by_axis_within_one_100_nm_grain_W_per_m_K": {"a": 3.2, "b": 3.2, "c": 2.2}, "frequency_below_which_heat_is_carried_in_100_nm_grains_cm-1": {"50%": 56, "90%": 159}, "percent_of_heat_by_the_lowest_three_branches_in_100_nm_grains": 76, "lattice_thermal_diffusivity_mm2_per_s": 3.0, "isochoric_heat_capacity_MJ_per_m3_K": 1.94, "heat_carriers": {"median_free_path_nm": 110, "median_speed_km_per_s": 2.9, "median_lifetime_ps": 34, "percent_of_heat_capacity_that_carries_half_the_heat": 0.37}, "frequency_below_which_heat_is_carried_cm-1": {"50%": 40, "90%": 108}, "percent_of_heat_by_frequency_cm-1": {"0 to 20": 16, "20 to 40": 33, "40 to 60": 27, "60 to 80": 11, "80 to 100": 2, "100 to 120": 1, "120 to 140": 2, "140 to 160": 2, "over 160": 5}, "percent_of_heat_by_branch": {"1": 41, "2": 31, "3": 16, "4": 1, "5": 1, "6": 0, "7 to 24": 10}, "modes_that_carry_the_most_heat": [{"branch": 1, "at": "q = (1/11, 0, 0)", "equivalent_wavevectors": 4, "frequency_cm-1": 18, "speed_km_per_s": 3.2, "lifetime_ps": 300, "percent_of_heat": 8.9}, {"branch": 2, "at": "q = (1/11, 0, 0)", "equivalent_wavevectors": 4, "frequency_cm-1": 20, "speed_km_per_s": 3.4, "lifetime_ps": 160, "percent_of_heat": 5.2}, {"branch": 1, "at": "q = (1/11, 0, 1/5)", "equivalent_wavevectors": 8, "frequency_cm-1": 20, "speed_km_per_s": 2.3, "lifetime_ps": 160, "percent_of_heat": 4.6}, {"branch": 3, "at": "q = (1/11, 0, 0)", "equivalent_wavevectors": 4, "frequency_cm-1": 32, "speed_km_per_s": 5.4, "lifetime_ps": 46, "percent_of_heat": 3.7}, {"branch": 3, "at": "q = (1/11, 0, 1/5)", "equivalent_wavevectors": 8, "frequency_cm-1": 50, "speed_km_per_s": 5.3, "lifetime_ps": 23, "percent_of_heat": 3.4}, {"branch": 2, "at": "q = (1/11, 0, 1/5)", "equivalent_wavevectors": 8, "frequency_cm-1": 31, "speed_km_per_s": 3.3, "lifetime_ps": 56, "percent_of_heat": 3.2}, {"branch": 1, "at": "q = (1/11, 1/11, 0)", "equivalent_wavevectors": 4, "frequency_cm-1": 19, "speed_km_per_s": 2.3, "lifetime_ps": 190, "percent_of_heat": 2.5}, {"branch": 1, "at": "q = (1/11, 1/11, 1/5)", "equivalent_wavevectors": 8, "frequency_cm-1": 27, "speed_km_per_s": 2.5, "lifetime_ps": 80, "percent_of_heat": 2.4}], "heat_capacity_weighted_anharmonic_linewidth_percent_of_frequency": 2.8, "cubic_forces_at_classical_thermal_displacements_percent_of_harmonic": 20, "four_phonon_percent_of_heat_carrying_phonons_scattering": 14, "tunnelling_percent_of_conductivity": 3}, "ground_state": {"method": "r²SCAN", "program": "dft", "energy_above_hull_meV_per_atom": 3, "magnetic_order": "none"}, "notes_on_the_results": {"notes": ["The conductivity would be 16% higher without four-phonon scattering, and unchanged in the relaxation-time approximation.", "Our own correction for the longest sound waves, which phono3py's mesh samples poorly, gives 17% of the conductivity.", "Tunnelling isn't calculated again for the mean values without four-phonon scattering, with one isotope of each element and in grains, but is held at 0.17 W/(m K).", "By the fitted force constants, the lowest optical mode at Γ is 87 cm⁻¹, moving the atoms mostly along c, with 92% of its kinetic energy on Cu; and the lowest mode of the waves that double the cell, at q = (1/2, 1/2, 0), is 61 cm⁻¹, moving the atoms mostly perpendicular to c, with 78% of its kinetic energy on Cu and 22% on S.", "A separate calculation of its harmonic spectrum, by frozen waves, found no imaginary mode at its own wavevectors."]}, "run_times": {"this_property": ["Drawing of randomly displaced supercells: 1 s on 4 vCPUs (Intel Xeon).", "r²SCAN single point, 46 runs: from 8 s to 28 s (both of those: 40 atoms, 12 k-points) on 16 vCPUs (AMD EPYC), summing to 9.5 min.", "r²SCAN single point, 98 runs: from 12 s (24 atoms, 12 k-points) to 30 s (40 atoms, 9 k-points) on 4 vCPUs (AMD EPYC), summing to 33 min.", "r²SCAN DFPT permittivity and Born charges with their ground state (8 atoms, 5×5×5 k-mesh, further k-points of its own for the field's response): 10 s on 16 vCPUs (AMD EPYC).", "phono3py and FourPhonon, phonon Boltzmann transport with three-phonon scattering and randomly sampled four-phonon processes, after a fit of force constants to given forces (8 atoms, 1,210 three-phonon q-points): 2.6 min on 16 vCPUs (AMD EPYC).", "Together these used 5.5 vCPU-hours."]}}